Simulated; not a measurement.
{"material": "amorphous Zr₀.₆Mg₀.₄O₁.₃₇N₀.₁₅ on InGaAs₂", "family": "amorphous insulators on silicon, germanium and other cubic channels", "design": {"channel": "InGaAs2", "host": "Zr", "guest": "Mg", "share": 0.4, "nitrogen": 0.1}, "what": "one cell of amorphous Zr₀.₆Mg₀.₄O₁.₃₇N₀.₁₅", "formula": "Mg17Zr26N6O60", "method": "Quenched from the melt with the learned potential PET-MAD, which also gave the vibrations, and relaxed with its cell in r²SCAN (our DFT code). The gap with vibrations is from one snapshot, so its difference from the gap at rest is noisy. A gap is at Γ. It passes over one filled level for every 20 anions, and up to as many empty ones that are spread over fewer than ten atoms. The optical permittivity is from r²SCAN in VASP.", "check_against_measurements": {"summary": "This method failed its check, against internal photoemission from one group on 12 channels and photoemission from seven groups on silicon. Between channels, a change in the insulator's conduction edge over the channel's valence edge was 0.68 eV off (root mean square), where 0.5 was allowed and predicting no change gives 0.70. A change of insulator was 0.69 eV off for electrons, against 0.64, and 0.87 for holes, against 0.92. Without silica, both were about twice as far off as predicting no change. Against internal photoemission, the conduction edges of insulators other than silica lay 0.5 eV too low on silicon, on average, and 0.5 eV too high on germanium. Barriers for holes were 0.7 eV too high on average, and Al₂O₃'s and HfO₂'s on silicon 0.9 to 2.3 eV too high. Nine of the alloy channels weren't compared, SiGe among them. The channel's gap, which the barrier for electrons subtracts, is unchecked, as are the density, the permittivity and the bonds.", "properties": {}}, "caveats": ["By our own rule, a cell is partly crystallised if its cations' strongest Bragg peak is over half a perfect crystal's. Glassy ones have 0.15 to 0.4 of it, and some lie between.", "The hybrid's gaps of these glasses can miss those of real films by about 2 eV either way. Silica's is 9.9 eV against a measured 8.9 (Afanas'ev and Stesmans, 2000)."], "quench_ps": 14.1, "partly_crystallised": false, "density_g_cm3": 4.695, "optical_permittivity_zz": 4.214, "gap_ev": {"r2scan": 3.486, "hse06": 4.392, "dielectric_dependent_pbe0": 5.039, "dielectric_dependent_pbe0_with_vibrations": 4.569}, "cations": {"Mg": {"anions_around": 5.059, "median_bond_angstrom": 2.071}, "Zr": {"anions_around": 6.308, "median_bond_angstrom": 2.137}}, "largest_force_left_ev_angstrom": 0.033, "structure_from_learned_potential": {"lattice_angstrom": [[11.077, 0.0, 0.0], [0.0, 11.077, 0.0], [0.0, 0.0, 11.077]], "sites_fractional": [["Zr", 0.5287, 0.481, 0.8938], ["Mg", 0.3201, 0.0817, 0.576], ["Zr", 0.8836, 0.9635, 0.3783], ["O", 0.1555, 0.8833, 0.0349], ["Mg", 0.4758, 0.7915, 0.079], ["O", 0.4871, 0.6822, 0.2221], ["Mg", 0.2708, 0.6038, 0.0263], ["O", 0.3995, 0.4766, 0.0191], ["O", 0.062, 0.3104, 0.4642], ["N", 0.1475, 0.5343, 0.3759], ["O", 0.7451, 0.0291, 0.2818], ["Zr", 0.2492, 0.8219, 0.8396], ["O", 0.7793, 0.7924, 0.382], ["O", 0.3958, 0.8419, 0.7218], ["O", 0.1444, 0.4846, 0.0861], ["O", 0.9972, 0.8166, 0.3459], ["Zr", 0.2057, 0.3175, 0.0745], ["O", 0.6518, 0.5459, 0.029], ["Mg", 0.022, 0.704, 0.763], ["Zr", 0.2422, 0.5406, 0.7301], ["Mg", 0.0381, 0.4724, 0.2376], ["Mg", 0.5096, 0.7357, 0.8041], ["N", 0.8572, 0.4086, 0.5794], ["O", 0.5, 0.1198, 0.6013], ["O", 0.2265, 0.7783, 0.3948], ["O", 0.9835, 0.1168, 0.3618], ["O", 0.7467, 0.8157, 0.7547], ["Mg", 0.753, 0.9447, 0.1208], ["Zr", 0.0256, 0.5043, 0.5116], ["O", 0.1777, 0.3168, 0.889], ["O", 0.7649, 0.3045, 0.3601], ["Zr", 0.7434, 0.7136, 0.9438], ["O", 0.7498, 0.7622, 0.1288], ["O", 0.0033, 0.1043, 0.8568], ["Zr", 0.0524, 0.0236, 0.6861], ["O", 0.0892, 0.4321, 0.6866], ["Zr", 0.5783, 0.2453, 0.6963], ["O", 0.2744, 0.0056, 0.8715], ["Zr", 0.5919, 0.0212, 0.4632], ["O", 0.9342, 0.9173, 0.5625], ["Zr", 0.7332, 0.4665, 0.451], ["Zr", 0.7853, 0.3955, 0.0326], ["O", 0.1836, 0.9452, 0.5847], ["O", 0.2888, 0.2096, 0.4576], ["O", 0.5555, 0.9011, 0.3184], ["N", 0.5946, 0.3773, 0.5661], ["Zr", 0.3281, 0.815, 0.5538], ["Zr", 0.6771, 0.1957, 0.2345], ["O", 0.6709, 0.627, 0.5347], ["O", 0.0551, 0.8762, 0.8091], ["O", 0.2537, 0.6925, 0.1784], ["O", 0.6554, 0.6, 0.8105], ["Zr", 0.2728, 0.0337, 0.0564], ["Zr", 0.7801, 0.7739, 0.5891], ["O", 0.433, 0.5711, 0.7524], ["O", 0.8963, 0.6412, 0.8712], ["O", 0.5929, 0.8222, 0.9383], ["O", 0.8889, 0.5139, 0.1273], ["O", 0.9475, 0.6691, 0.5974], ["N", 0.8994, 0.3897, 0.8873], ["O", 0.2127, 0.0107, 0.2593], ["Zr", 0.8891, 0.2398, 0.4964], ["Mg", 0.3962, 0.9797, 0.2946], ["O", 0.1159, 0.1378, 0.0637], ["O", 0.1955, 0.1652, 0.6844], ["Mg", 0.9668, 0.1594, 0.1694], ["Zr", 0.1641, 0.1872, 0.3303], ["Zr", 0.5933, 0.7334, 0.3669], ["O", 0.3652, 0.19, 0.001], ["O", 0.8244, 0.2406, 0.1176], ["O", 0.9414, 0.9793, 0.1558], ["O", 0.952, 0.1754, 0.6536], ["O", 0.5973, 0.3237, 0.1223], ["O", 0.6175, 0.1112, 0.8298], ["Mg", 0.5492, 0.5147, 0.1862], ["Zr", 0.9959, 0.9681, 0.9756], ["Mg", 0.2942, 0.1917, 0.831], ["Zr", 0.8601, 0.6754, 0.247], ["O", 0.5259, 0.1547, 0.335], ["O", 0.0695, 0.3, 0.2141], ["O", 0.6504, 0.341, 0.8865], ["Zr", 0.134, 0.8207, 0.2193], ["N", 0.197, 0.7044, 0.6595], ["O", 0.6322, 0.0813, 0.0804], ["O", 0.9045, 0.5367, 0.3722], ["O", 0.2992, 0.2581, 0.2242], ["O", 0.4461, 0.4701, 0.3469], ["Mg", 0.0125, 0.5795, 0.9998], ["Mg", 0.6844, 0.9533, 0.8502], ["Mg", 0.2017, 0.3105, 0.5772], ["Zr", 0.4731, 0.5147, 0.5667], ["O", 0.1524, 0.6393, 0.8871], ["O", 0.4429, 0.3015, 0.7994], ["O", 0.624, 0.8616, 0.5422], ["O", 0.0076, 0.7102, 0.138], ["N", 0.3076, 0.4574, 0.5791], ["O", 0.4046, 0.9423, 0.1248], ["Mg", 0.0728, 0.7924, 0.5115], ["Mg", 0.4154, 0.295, 0.3602], ["O", 0.7637, 0.0901, 0.5024], ["O", 0.3964, 0.9632, 0.4712], ["Mg", 0.8158, 0.5032, 0.7571], ["Zr", 0.018, 0.2921, 0.7994], ["Zr", 0.3053, 0.6082, 0.3349], ["Zr", 0.5499, 0.1992, 0.978], ["O", 0.4357, 0.6826, 0.4735], ["O", 0.6888, 0.5773, 0.2964], ["O", 0.3697, 0.733, 0.9418], ["O", 0.8243, 0.9128, 0.9544]]}, "structure_after_r2scan": {"lattice_angstrom": [[11.066, -0.436, 0.325], [-0.436, 11.143, -0.088], [0.325, -0.088, 11.01]], "sites_fractional": [["Zr", 0.5271, 0.4665, 0.8903], ["Mg", 0.3144, 0.0825, 0.5575], ["Zr", 0.9174, 0.9661, 0.3424], ["O", 0.1412, 0.8853, 0.0407], ["Mg", 0.4531, 0.7841, 0.1165], ["O", 0.4989, 0.6535, 0.2273], ["Mg", 0.2733, 0.6079, 0.0155], ["O", 0.3865, 0.4688, 0.0184], ["O", 0.0723, 0.3159, 0.4752], ["N", 0.1594, 0.5174, 0.3534], ["O", 0.7392, 0.0511, 0.3543], ["Zr", 0.243, 0.8392, 0.8643], ["O", 0.7892, 0.8035, 0.3667], ["O", 0.3611, 0.8031, 0.7178], ["O", 0.1453, 0.4822, 0.0549], ["O", 0.0058, 0.8031, 0.3333], ["Zr", 0.2407, 0.3389, 0.0666], ["O", 0.654, 0.5323, 0.0262], ["Mg", 0.0188, 0.7124, 0.7516], ["Zr", 0.2396, 0.5606, 0.7097], ["Mg", 0.0492, 0.4804, 0.216], ["Mg", 0.4965, 0.7549, 0.822], ["N", 0.87, 0.4207, 0.5841], ["O", 0.4759, 0.1324, 0.6202], ["O", 0.2312, 0.7772, 0.3886], ["O", 0.9506, 0.1556, 0.3528], ["O", 0.683, 0.8185, 0.7463], ["Mg", 0.717, 0.9139, 0.1244], ["Zr", 0.0522, 0.5093, 0.5028], ["O", 0.1853, 0.2915, 0.9027], ["O", 0.764, 0.3145, 0.3731], ["Zr", 0.7354, 0.7026, 0.9452], ["O", 0.7729, 0.7407, 0.1217], ["O", 0.9908, 0.096, 0.8533], ["Zr", 0.0516, 0.0284, 0.6811], ["O", 0.1167, 0.4181, 0.6932], ["Zr", 0.5926, 0.2509, 0.6965], ["O", 0.2864, 0.0157, 0.8874], ["Zr", 0.596, 0.0468, 0.4902], ["O", 0.9325, 0.944, 0.5456], ["Zr", 0.7479, 0.4773, 0.4604], ["Zr", 0.7875, 0.3936, 0.0296], ["O", 0.1846, 0.9367, 0.5832], ["O", 0.2859, 0.2101, 0.4463], ["O", 0.5721, 0.8748, 0.2457], ["N", 0.6018, 0.3991, 0.5801], ["Zr", 0.3213, 0.8131, 0.5358], ["Zr", 0.6992, 0.1918, 0.2469], ["O", 0.6691, 0.6423, 0.5299], ["O", 0.0608, 0.8817, 0.8072], ["O", 0.2839, 0.6793, 0.1789], ["O", 0.6614, 0.5772, 0.8015], ["Zr", 0.2568, 0.0522, 0.0758], ["Zr", 0.7697, 0.7963, 0.5853], ["O", 0.428, 0.5807, 0.7784], ["O", 0.8953, 0.6456, 0.872], ["O", 0.5903, 0.8101, 0.9718], ["O", 0.8895, 0.505, 0.1302], ["O", 0.9149, 0.706, 0.6107], ["N", 0.9118, 0.3961, 0.8847], ["O", 0.1145, 0.0144, 0.2946], ["Zr", 0.8839, 0.2497, 0.5141], ["Mg", 0.4514, 0.989, 0.2824], ["O", 0.0948, 0.1109, 0.0567], ["O", 0.1999, 0.1621, 0.6826], ["Mg", 0.9686, 0.174, 0.1606], ["Zr", 0.1423, 0.1971, 0.3373], ["Zr", 0.6056, 0.7355, 0.3531], ["O", 0.3821, 0.1933, 0.9993], ["O", 0.8285, 0.2404, 0.1103], ["O", 0.8948, 0.9888, 0.1589], ["O", 0.9617, 0.1827, 0.6569], ["O", 0.6098, 0.3146, 0.1383], ["O", 0.6044, 0.099, 0.8389], ["Mg", 0.5643, 0.4969, 0.1894], ["Zr", 0.9879, 0.9659, 0.9777], ["Mg", 0.3114, 0.1882, 0.824], ["Zr", 0.8764, 0.6711, 0.2464], ["O", 0.5303, 0.1468, 0.3389], ["O", 0.0907, 0.3067, 0.2019], ["O", 0.6527, 0.33, 0.8874], ["Zr", 0.1648, 0.8032, 0.2191], ["N", 0.1518, 0.6657, 0.6032], ["O", 0.6282, 0.07, 0.1014], ["O", 0.922, 0.5531, 0.3792], ["O", 0.2876, 0.2008, 0.2036], ["O", 0.4156, 0.433, 0.2871], ["Mg", 0.0128, 0.5713, 0.9838], ["Mg", 0.6785, 0.9511, 0.8646], ["Mg", 0.2253, 0.3195, 0.5752], ["Zr", 0.5028, 0.5422, 0.6027], ["O", 0.1557, 0.654, 0.8687], ["O", 0.4461, 0.3209, 0.7943], ["O", 0.6227, 0.8789, 0.5153], ["O", 0.039, 0.6815, 0.1415], ["N", 0.3343, 0.4827, 0.5634], ["O", 0.3366, 0.9281, 0.1695], ["Mg", 0.0602, 0.7972, 0.5035], ["Mg", 0.4124, 0.2677, 0.3241], ["O", 0.717, 0.1583, 0.586], ["O", 0.4111, 0.9631, 0.4599], ["Mg", 0.8266, 0.5033, 0.7567], ["Zr", 0.029, 0.2865, 0.8079], ["Zr", 0.3308, 0.5804, 0.3379], ["Zr", 0.5624, 0.1859, 0.992], ["O", 0.4459, 0.6879, 0.4686], ["O", 0.6961, 0.5711, 0.3045], ["O", 0.361, 0.761, 0.9587], ["O", 0.8169, 0.9006, 0.947]]}, "run_times": ["r²SCAN and HSE06 on the channel's crystal in our DFT code (8 atoms): 279 s on 16 vCPUs (AMD EPYC).", "melt, quench and vibrations of the glass with PET-MAD, 6 runs (109 atoms): 969 to 1,098 s each on 4 vCPUs (Intel Xeon).", "r²SCAN relaxation of the glass in our DFT code, 6 runs (109 atoms): 241 to 505 s each on 16 vCPUs (AMD EPYC, Intel Xeon).", "levels of the glass in our DFT code, once with HSE06 and twice with dielectric-dependent PBE0, 6 runs (109 atoms): 255 to 467 s each on 16 vCPUs (AMD EPYC, Intel Xeon).", "melt and quench of the insulator on the channel with PET-MAD, 10 runs (251 atoms): 549 to 1,297 s each on 16 vCPUs (AMD EPYC, Intel Xeon).", "r²SCAN relaxation of the stack in our DFT code, 10 runs (251 atoms): 328 to 954 s each on 16 vCPUs (AMD EPYC, Intel Xeon)."]}